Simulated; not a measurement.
{"formula": "CsNdCdTe3", "space_group": "Cmcm", "property": "effective masses", "method": {"name": "r²SCAN+rVV10 without spin–orbit coupling or phonons, as the bare bands' conductivity masses, averaged over each edge's carriers at 300 K", "program": "Our DFT code and BoltzTraP2 26.3.1", "known_error": "We have no test with 4f electrons in the core, and in our tests against HSE06 with spin–orbit coupling, r²SCAN's mean masses were 8% off for the electrons of 12 semiconductors and 13% off for the holes of nine, which were mostly too light."}, "notes": ["A carrier's mass is the harmonic mean over directions.", "The distance to the next band is the least at one k-point, among the states within 0.1 eV of the edge.", "Spin–orbit coupling on its heavy atoms can change the masses markedly.", "Real 4f levels, which are left out, can lie within the gap, and then take the place of a band edge.", "Coordinates of k are in the reciprocal axes of the conventional cell.", "The remaining notes are on the crystal's structure and ground state.", "Nd is calculated as trivalent, with its 4f electrons held in the core, so their moment and levels are left out. Its PAW file is pslibrary's, regenerated with an added f projector that was set by agreement with VASP.", "The gap in r²SCAN+rVV10 is typically 20 to 30% too narrow, by our tests.", "With spin–orbit coupling a gap in r²SCAN+rVV10 is usually too narrow, so it needn't be nearer the real one than the gap without.", "The ground state's values with spin–orbit coupling are our DFT code's without it, plus the changes that VASP finds in r²SCAN, since our DFT code can't add it with our PAW files that hold 4f electrons in the core."], "caution": "The crystal's structure or ground state is in some doubt; see the notes after the results.", "structure": {"cell": {"a": 4.584, "b": 16.707, "c": 12.011}, "sites": [["Cs", "4c", 0, 0.2526, 0.25], ["Nd", "4a", 0, 0, 0], ["Cd", "4c", 0, 0.5399, 0.25], ["Te", "4c", 0, 0.9349, 0.25], ["Te", "8f", 0, 0.372, 0.5514]], "relaxed_in": "r²SCAN+rVV10", "starting_structure": "a measured one from the Crystallography Open Database"}, "values": {"electron_mass_mₑ": 0.59, "electron_masses_by_direction_mₑ": {"along a": 0.26, "along c": 1.4, "along b": 1.9}, "electron_density_of_states_mass_mₑ": 0.82, "effective_density_of_conduction_states_at_300_K_per_cm3": 1.9e+19, "conduction_bottom_at": "zone-boundary point k = (0, 1, 0)", "distance_to_the_next_conduction_band_eV": 0.14, "hole_mass_mₑ": 0.51, "hole_masses_by_direction_mₑ": {"along a": 0.21, "along c": 1.6, "along b": 1.9}, "hole_density_of_states_mass_mₑ": 0.78, "effective_density_of_valence_states_at_300_K_per_cm3": 1.7e+19, "valence_top_at": "Γ", "distance_to_the_next_valence_band_eV": 0.06}, "ground_state": {"method": "r²SCAN+rVV10", "program": "our DFT code", "energy_above_hull_meV_per_atom": 0, "magnetic_order_without_4f_moments": "none"}, "repeats": [{"of": "a calculation of effective masses", "report": ["Carrier masses, on the structure that our DFT code relaxed, by BoltzTraP2 on VASP's bands in r²SCAN+rVV10 without spin–orbit coupling, whose gap is 1.76 eV. They are averaged over the carriers in all of a band edge's valleys at 300 K, with one relaxation time. Below, k is in the reciprocal axes of the conventional cell.", "Electrons, whose edge lies at the zone-boundary point k = (0, 1, 0): 0.26 mₑ along a, 1.44 along c and 1.93 along b, with a harmonic mean of 0.59. Their density-of-states mass, with all bands and valleys, is 0.82 mₑ. At the edge's own wavevector, the next band lies 0.32 eV higher. Among the states within 0.1 eV of the edge, that vertical distance falls to about 0.15 eV.", "Holes, whose edge lies at Γ: 0.21 mₑ along a, 1.59 along c and 1.85 along b, with a harmonic mean of 0.51. Their density-of-states mass, with all bands and valleys, is 0.78 mₑ. At the edge's own wavevector, the next band lies 0.14 eV lower. Among the states within 0.1 eV of the edge, that vertical distance falls to about 0.06 eV.", "Each run chooses its own uniform k-mesh, which here has 120 points, so part of any difference from another run may be the mesh's.", "The f projector that our DFT code uses for Nd was set by agreement with VASP, so the two codes aren't wholly independent here."], "run_times": {"this_calculation": ["BoltzTraP2, band interpolation and Boltzmann transport (12 atoms, 6 bands, 536 irreducible k-points): 9 s on 4 vCPUs (Intel Xeon)."]}}], "notes_on_the_results": {"notes": ["The remaining notes are on the crystal's structure and ground state.", "The ground state's band edges weren't searched for again with spin–orbit coupling, so its gap with that may be too wide."]}, "run_times": {"this_property": ["Our DFT code, r²SCAN+rVV10 single point with band energies, 6 runs (12 atoms, 24 k-points): from 6 s (bands at 28 k-points) to 29 s (bands at 225 k-points) on 16 vCPUs (AMD EPYC), summing to 2.0 min.", "BoltzTraP2, band interpolation and Boltzmann transport (12 atoms, 6 bands, 543 irreducible k-points): 9 s on 4 vCPUs (Intel Xeon).", "Together these used 33 vCPU-minutes."]}}